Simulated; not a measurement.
{"formula": "Cr5(PO4)4", "space_group": "P-1", "property": "Bader charges", "method": {"name": "r²SCAN+U (U = 1 eV on Cr), with Bader's analysis of the density", "program": "our DFT code", "known_error": "In our tests on over 100 crystals, our DFT code's and VASP's mean charges of an element differed by 0.01 e in the median, and by about 0.3 e at most, in perchlorates, where our DFT code's match a calculation with all the electrons."}, "notes": ["Sites are numbered by element in the order of the structure's list, and are given only where an element's atoms differ by 0.05 e or more.", "A Bader charge is not an oxidation state: in a salt it's usually smaller, and in an alloy it also counts how the atoms share the space.", "Our own script averages the atoms' charges, and gives any maximum of the density on a bond between two like atoms of a non-metal or metalloid to those atoms.", "The remaining notes are on the crystal's structure and ground state.", "In our tests on oxides, the gap in r²SCAN with a U missed measured ones by 0.5 eV on average, and was about as often too wide as too narrow.", "r²SCAN+U can choose the wrong magnetic order, or give one to a crystal that really has none."], "caution": "The crystal's structure or ground state is in some doubt; see the notes after the results.", "structure": {"cell": {"a": 5.111, "b": 7.924, "c": 8.124, "alpha": 112.59, "beta": 92, "gamma": 98.46}, "sites": [["Cr", "1a", 0, 0, 0], ["Cr", "2i", 0.1127, 0.2556, 0.7659], ["Cr", "2i", 0.3711, 0.5874, 0.3476], ["P", "2i", 0.1296, 0.1941, 0.4193], ["P", "2i", 0.3606, 0.6939, 0.9711], ["O", "2i", 0.044, 0.0039, 0.2635], ["O", "2i", 0.0941, 0.7487, 0.4552], ["O", "2i", 0.1971, 0.6556, 0.1137], ["O", "2i", 0.2656, 0.8358, 0.9149], ["O", "2i", 0.2354, 0.3363, 0.3482], ["O", "2i", 0.3356, 0.1759, 0.5579], ["O", "2i", 0.3248, 0.504, 0.8024], ["O", "2i", 0.3419, 0.2519, 0.9611]], "relaxed_in": "r²SCAN+U (U = 1 eV on Cr)", "starting_structure": "a calculated one from the Materials Project"}, "values": {"mean_charges_e": {"Cr": 1.71, "P": 3.88, "O": -1.51}, "charges_of_unlike_sites_e": {"Cr1": 1.57, "Cr2": 1.94, "Cr3": 1.56, "O1": -1.5, "O2": -1.49, "O3": -1.51, "O4": -1.53, "O5": -1.56, "O6": -1.46, "O7": -1.49, "O8": -1.51}, "mean_basin_volumes_Å3": {"Cr": 10.0, "P": 2.8, "O": 14.7}}, "ground_state": {"method": "r²SCAN+U", "program": "our DFT code", "energy_above_hull_meV_per_atom": 45, "magnetic_order": "ferrimagnetic", "kind_of_order_is_decided_in_this_method": false}, "notes_on_the_results": {"notes": ["The remaining notes are on the crystal's structure and ground state.", "The magnetic order is undecided, since the lowest states are too close to rank with confidence.", "The gap depends on the order: in r²SCAN+U and on the same k-points, another state, with opposed spins and no net moment, has a gap that is 0.06 eV narrower.", "In its magnetic order, a distortion shifts atoms by up to 0.01 Å, which is averaged out in the structure that is given."]}, "run_times": {"this_property": ["Our DFT code, r²SCAN+U single point with Bader charges (25 atoms, 160 k-points, spin-polarised): 1.9 min on 16 vCPUs (AMD EPYC)."]}}